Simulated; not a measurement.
{"formula": "Mg2FeTaO6", "space_group": "R3", "property": "lattice thermal conductivity", "of": {"temperature_K": 300}, "method": {"name": "the phonons' Boltzmann equation with three-phonon, four-phonon and isotope scattering but none by spins, and wave-like tunnelling between branches, on forces from r²SCAN+U", "program": "The DFT code, phono3py 4.13 and FourPhonon 1.3, with our own scripts for the force constants", "known_error": "In our test of r²SCAN near 300 K on 44 crystals that are bonded in three dimensions, it lay typically 13% above single crystals' measured values and 50% above polycrystals', and one in ten was off by a factor of 2. None of those was a metal or a magnet, or held hydrogen."}, "notes": ["The crystal is taken as perfectly ordered, and any mixing of its elements on one kind of site, as in a solid solution, would usually lower the conductivity, and greatly if their masses differ widely.", "The conductivity is a mean over directions, for the perfect lattice as it is at 0 K, whether or not that survives to this temperature.", "The force constants were fitted to the forces in 70 randomly displaced supercells, with Born charges found by perturbation theory with PBEsol+U, on the crystal as relaxed in that, with a U of 3.5 eV on Fe.", "The forces are those of the antiferromagnetic state that was calculated, at 0 K. Heat that the spins carry is left out, and so is their scattering of phonons. That scattering would lower the lattice's part, above all where the spins are disordered. In our test at 300 K, MnF₂, MnO and MnTe, and NiO and Fe₂O₃ with a U, came out at 0.7 to 1.4 times their measured conductivities, but Cr₂O₃ at 3.4 times.", "The strongest bonds set the cubic forces' share, which says little of a loosely held atom.", "The carriers' medians are weighted by the heat that each mode carries, and that of the free path needn't be the product of the other two. These medians follow whichever modes still carry the heat, so more scattering can raise them.", "Branches are counted from the lowest at each wavevector.", "The phonons' mesh has 1,089 wavevectors, and a listed mode's share of the heat is that of all its equivalent wavevectors together. The modes nearest Γ also stand for the longer waves that the mesh misses, so their shares, and those of the lowest frequencies, depend on the mesh.", "Tunnelling between branches is in the conductivity, and is left out of the shares of the heat and of the medians.", "An element's sites are numbered in the order in which the structure lists them.", "The heat capacity and the diffusivity too are the vibrations' alone.", "Wavevectors q are in the reciprocal axes of the conventional cell.", "The values leave out spin–orbit coupling.", "The remaining notes are on the crystal's structure and ground state.", "In our tests on oxides, the gap in r²SCAN with a U missed measured ones by 0.5 eV on average, and was about as often too wide as too narrow.", "r²SCAN+U can choose the wrong magnetic order, or give one to a crystal that really has none."], "structure": {"cell": {"a": 5.14, "c": 13.881}, "sites": [["Mg", "3a", 0, 0, 0], ["Mg", "3a", 0, 0, 0.4987], ["Fe", "3a", 0, 0, 0.7129], ["Ta", "3a", 0, 0, 0.2084], ["O", "9b", 0.0373, 0.348, 0.2726], ["O", "9b", 0.042, 0.6832, 0.7746]], "relaxed_in": "r²SCAN+U (U = 2.5 eV on Fe)", "starting_structure": "a calculated one from the Alexandria database"}, "values": {"conductivity_W_per_m_K": 7.8, "conductivity_by_axis_W_per_m_K": {"a": 7.6, "b": 7.6, "c": 8.0}, "isotopically_pure_conductivity_W_per_m_K": 7.8, "conductivity_in_100_nm_grains_W_per_m_K": 4.3, "conductivity_by_axis_within_one_100_nm_grain_W_per_m_K": {"a": 4.4, "b": 4.4, "c": 4.2}, "frequency_below_which_heat_is_carried_in_100_nm_grains_cm-1": {"50%": 87, "90%": 251}, "percent_of_heat_by_the_lowest_three_branches_in_100_nm_grains": 85, "lattice_thermal_diffusivity_mm2_per_s": 2.6, "isochoric_heat_capacity_MJ_per_m3_K": 2.93, "heat_carriers": {"median_free_path_nm": 67, "median_speed_km_per_s": 3.8, "median_lifetime_ps": 17, "percent_of_heat_capacity_that_carries_half_the_heat": 0.4}, "frequency_below_which_heat_is_carried_cm-1": {"50%": 61, "90%": 125}, "percent_of_heat_by_frequency_cm-1": {"0 to 50": 36, "50 to 100": 42, "100 to 150": 13, "150 to 200": 2, "200 to 250": 1, "250 to 300": 1, "over 300": 4}, "percent_of_heat_by_branch": {"1": 21, "2": 40, "3": 30, "4": 1, "5": 1, "6": 1, "7 to 30": 6}, "modes_that_carry_the_most_heat": [{"branch": 3, "at": "q = (1/11, 0, 0)", "equivalent_wavevectors": 6, "frequency_cm-1": 49, "speed_km_per_s": 7.0, "lifetime_ps": 40, "percent_of_heat": 9.4}, {"branch": 2, "at": "q = (1/11, 0, 1/3)", "equivalent_wavevectors": 6, "frequency_cm-1": 42, "speed_km_per_s": 3.9, "lifetime_ps": 89, "percent_of_heat": 6.3}, {"branch": 2, "at": "q = (1/11, 0, 0)", "equivalent_wavevectors": 6, "frequency_cm-1": 27, "speed_km_per_s": 3.9, "lifetime_ps": 84, "percent_of_heat": 6.1}, {"branch": 3, "at": "q = (0, 0, 1/3)", "equivalent_wavevectors": 2, "frequency_cm-1": 56, "speed_km_per_s": 6.7, "lifetime_ps": 59, "percent_of_heat": 5.7}, {"branch": 2, "at": "q = (0, 1/11, 1/3)", "equivalent_wavevectors": 6, "frequency_cm-1": 43, "speed_km_per_s": 3.9, "lifetime_ps": 44, "percent_of_heat": 3.2}, {"branch": 1, "at": "q = (0, 1/11, 1/3)", "equivalent_wavevectors": 6, "frequency_cm-1": 41, "speed_km_per_s": 3.8, "lifetime_ps": 45, "percent_of_heat": 3.1}, {"branch": 1, "at": "q = (1/11, 0, 0)", "equivalent_wavevectors": 6, "frequency_cm-1": 26, "speed_km_per_s": 3.8, "lifetime_ps": 39, "percent_of_heat": 2.7}, {"branch": 3, "at": "q = (1/11, 0, 1/3)", "equivalent_wavevectors": 6, "frequency_cm-1": 73, "speed_km_per_s": 6.4, "lifetime_ps": 12, "percent_of_heat": 2.4}], "heat_capacity_weighted_anharmonic_linewidth_percent_of_frequency": 1.7, "cubic_forces_at_classical_thermal_displacements_percent_of_harmonic": 15, "four_phonon_percent_of_heat_carrying_phonons_scattering": 4, "tunnelling_percent_of_conductivity": 4}, "ground_state": {"method": "r²SCAN+U", "program": "dft", "energy_above_hull_meV_per_atom": 29, "magnetic_order": "antiferromagnetic"}, "notes_on_the_results": {"notes": ["The conductivity would be 4% higher without four-phonon scattering, and unchanged in the relaxation-time approximation.", "Our own correction for the longest sound waves, which phono3py's mesh samples poorly, gives 17% of the conductivity.", "The grains' walls are taken to scatter every phonon. The conductivity in grains includes 0.34 W/(m K) of tunnelling, which was calculated again with the walls' scattering added to the modes' widths. The values by axis within one grain include tunnelling.", "Tunnelling isn't calculated again for the mean values without four-phonon scattering and with one isotope of each element, but is held at 0.34 W/(m K).", "By the fitted force constants, the lowest optical mode at Γ is 195 cm⁻¹, moving the atoms mostly along c, with 40% of its kinetic energy on Mg (36% on Mg2), 29% on Ta and 28% on Fe; and the lowest mode of the waves that double the cell, at q = (0, 0, 3/2), is 107 cm⁻¹, moving the atoms mostly perpendicular to c, with 72% of its kinetic energy on Ta and 16% on O (11% on O1). A mode can be low because its atoms are heavy, so these shares needn't show which atom is held most loosely.", "A separate calculation of its harmonic spectrum, by frozen waves, found no imaginary mode at its own wavevectors."]}, "run_times": {"this_property": ["Drawing of randomly displaced supercells: 2 s on 4 vCPUs (AMD EPYC).", "r²SCAN+U single point, 74 runs (spin-polarised): from 12 s (60 atoms, 6 k-points) to 45 s (100 atoms, 2×2×2 k-mesh) on 16 vCPUs, summing to 30 min.", "PBEsol+U single point (20 atoms, 49 k-points, spin-polarised): 12 s on 4 vCPUs (AMD EPYC).", "PBEsol+U single point (20 atoms, 196 k-points, spin-polarised): 16 s on 16 vCPUs (Intel Xeon).", "PBEsol+U relaxation (20 atoms, 49 k-points, spin-polarised, 5 steps): 9 s on 16 vCPUs (AMD EPYC).", "PBEsol+U single point with band energies, 2 runs (20 atoms, 196 k-points, spin-polarised): 18 s (bands at 47 k-points) and 21 s (bands at 46 k-points) on 16 vCPUs (AMD EPYC).", "PBEsol+U DFPT permittivity and Born charges with their ground state (20 atoms, 81 k-points, further k-points of its own for the field's response, spin-polarised): 30 s on 16 vCPUs (AMD EPYC).", "phono3py and FourPhonon, phonon Boltzmann transport with three-phonon scattering and randomly sampled four-phonon processes, after a fit of force constants to given forces (10 atoms, 1,089 three-phonon q-points): 6.2 min on 16 vCPUs (AMD EPYC).", "Together these used 10 vCPU-hours."]}}